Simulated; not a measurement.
{"formula": "Ba3SrCo4O12", "space_group": "Pmm2", "property": "Bader charges", "method": {"name": "r²SCAN+U (U = 2.3 eV on Co), with Bader's analysis of the density", "program": "our DFT code", "known_error": "In our tests on over 100 crystals, our DFT code's and VASP's mean charges of an element differed by 0.01 e in the median, and by about 0.3 e at most, in perchlorates, where our DFT code's match a calculation with all the electrons."}, "notes": ["A Bader charge is not an oxidation state: in a salt it's usually smaller, and in an alloy it also counts how the atoms share the space.", "Our own script averages the atoms' charges, and gives any maximum of the density on a bond between two like atoms of a non-metal or metalloid to those atoms.", "The remaining notes are on the crystal's structure and ground state.", "In our tests on oxides, the gap in r²SCAN with a U missed measured ones by 0.5 eV on average, and was about as often too wide as too narrow.", "r²SCAN+U can choose the wrong magnetic order, or give one to a crystal that really has none."], "caution": "The crystal's structure or ground state is in some doubt; see the notes after the results.", "structure": {"cell": {"a": 4.749, "b": 5.611, "c": 9.705}, "sites": [["Ba", "1a", 0, 0, 0], ["Ba", "1b", 0, 0.5, 0.4976], ["Ba", "1c", 0.5, 0, 0.6665], ["Sr", "1d", 0.5, 0.5, 0.1645], ["Co", "2e", 0.2498, 0, 0.329], ["Co", "2f", 0.2498, 0.5, 0.8365], ["O", "1a", 0, 0, 0.4804], ["O", "1b", 0, 0.5, 0.9872], ["O", "1c", 0.5, 0, 0.1788], ["O", "1d", 0.5, 0.5, 0.6859], ["O", "2g", 0, 0.2236, 0.2552], ["O", "2g", 0, 0.2785, 0.7605], ["O", "2h", 0.5, 0.2249, 0.4013], ["O", "2h", 0.5, 0.28, 0.9133]], "relaxed_in": "r²SCAN+U (U = 2.3 eV on Co)", "starting_structure": "a calculated one from the Materials Project"}, "values": {"mean_charges_e": {"Ba": 1.64, "Sr": 1.69, "Co": 1.6, "O": -1.08}, "mean_basin_volumes_Å3": {"Ba": 22.1, "Sr": 17.3, "Co": 6.5, "O": 12.4}}, "ground_state": {"method": "r²SCAN+U", "program": "our DFT code", "energy_above_hull_meV_per_atom": 11, "magnetic_order": "antiferromagnetic", "kind_of_order_is_decided_in_this_method": false}, "notes_on_the_results": {"notes": ["The remaining notes are on the crystal's structure and ground state.", "The magnetic order is undecided, since the lowest states are too close to rank with confidence.", "The gap depends on the order: in r²SCAN+U and on the same k-points, another state, with a net moment of 4.0 μB per formula unit, has a gap that is 0.10 eV narrower."]}, "run_times": {"this_property": ["Our DFT code, r²SCAN+U single point with Bader charges (40 atoms, 72 k-points, spin-polarised): 2.0 min on 16 vCPUs (AMD EPYC)."]}}